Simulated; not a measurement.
{"formula": "Zn3BeS4", "space_group": "I-42m", "property": "point defect", "of": {"defect": "interstitial H"}, "method": {"name": "DD-RSH-CAM supercell at one k-point, with the atoms held where r²SCAN left them after a search in PBEsol, and corrected for its size", "program": "VASP 6.6.1, with our DFT code for the band gap and the permittivities, and pydefect 0.10.1 for the correction", "known_error": "Hydrogen's levels were 0.13 eV from measured ones on average in eight semiconductors, though in wide gaps it came out deep where a shallow state is also seen."}, "notes": ["Charges from +1 to −1 were calculated, in a supercell of 48 atoms whose images lie 9.8 Å apart. There, at one mean-value k-point, away from Γ, VASP relaxed ten defect structures with PBEsol, and then, with r²SCAN, the best at each charge that the defect held. A relaxation stops, often at its first step in the second functional, once it is predicted to gain under 4 meV more in the first or 8 meV in the second, and that gain is counted. One that runs out of steps may have up to 50 meV left. The size correction (after Kumagai and Oba) uses a static permittivity of 8.2 to 8.3 by axis.", "Only its likeliest places were calculated, so a lower one may have been missed. Only the nearest neighbours are listed, so longer bonds may be left out.", "The remaining notes are on the crystal's structure and ground state.", "The gap in r²SCAN is typically 20 to 30% too narrow, by our tests."], "structure": {"cell": {"a": 5.262, "c": 10.485}, "sites": [["Zn", "2a", 0, 0, 0], ["Zn", "4d", 0, 0.5, 0.25], ["Be", "2b", 0, 0, 0.5], ["S", "8i", 0.2329, 0.2329, 0.382]], "relaxed_in": "r²SCAN", "starting_structure": "a calculated one from the Alexandria database"}, "values": {"host_band_gap_eV": 4.68, "stable_charges": [1, -1], "transition_levels": [{"charges": "+1/-1", "above_valence_band_eV": 2.6, "below_conduction_band_eV": 2.08}]}, "ground_state": {"method": "r²SCAN", "program": "our DFT code", "energy_above_hull_meV_per_atom": 12, "magnetic_order": "none"}, "notes_on_the_results": {"notes": ["VASP then ran DD-RSH-CAM on three of the defect's structures and on the perfect cell, with the atoms held. Those are the states that were stable in r²SCAN or might become so, and the hybrid hasn't tested any other charge. The valence-band top is the perfect cell's highest level, moved by r²SCAN's step from its k-point to the true top, and the gap of 4.7 eV is DD-RSH-CAM's by our DFT code. DD-RSH-CAM's share of exact exchange falls from 100% at short range to 19% at long range, which is the inverse of the crystal's electronic permittivity, and is half way between at 0.4 Å.", "As the Fermi level rises through the gap, the defect's charge goes from +1 to −1. (+1/−1) lies 2.60 eV above the valence-band top and 2.08 eV below the conduction-band bottom. It takes more than one electron at once (negative U), and there the charge 0 lies 0.55 eV higher.", "Counting from the valence-band top, the study from r²SCAN's energies, in HSE06's gap of 4.0 eV, has (+1/−1) at 2.14 eV. That puts (+1/−1) 1.86 eV below HSE06's conduction-band bottom.", "At a charge of +1, it has 1 S at 1.35 Å. At a charge of −1, it has 1 Be at 1.41 Å and 1 Zn at 1.92 Å, and one Be atom has moved 0.9 Å towards it."]}, "run_times": {"this_property": ["Our DFT code, r²SCAN DFPT permittivity and Born charges with their ground state (8 atoms, 75 k-points, further k-points of its own for the field's response): 20 s on 4 vCPUs (Intel Xeon).", "Our DFT code, RPA@r²SCAN dielectric matrix at one q-point with its ground state (8 atoms, 9 k-points, 1,303 empty bands, 150 eV screening cutoff): 30 s on 16 vCPUs (AMD EPYC).", "Our DFT code, DD-RSH-CAM single point (8 atoms, 32 k-points): 13 s on 16 vCPUs (AMD EPYC).", "Our DFT code, DD-RSH-CAM's screened stand-in single point with band energies (8 atoms, 32 k-points, bands at 1 k-point): 21 s on 16 vCPUs (AMD EPYC).", "Our DFT code, r²SCAN single point (8 atoms, 75 k-points): 5 s on 4 vCPUs (AMD EPYC).", "Our DFT code, HSE06 single point with band energies (8 atoms, 32 k-points, bands at 1 k-point): 16 s on 16 vCPUs (AMD EPYC).", "Our DFT code, r²SCAN single point with band energies (8 atoms, 147 k-points, bands at 4 k-points): 6 s on 4 vCPUs (AMD EPYC).", "Our DFT code, r²SCAN DFPT Γ-point phonons, permittivity and Born charges with their ground state (8 atoms, 75 k-points, further k-points of its own for the field's response): 39 s on 4 vCPUs (AMD EPYC).", "pydefect, finite-size charge corrections, 12 runs: 1 to 2 s each on 4 vCPUs (AMD EPYC), summing to 21 s.", "Its runs, timed or not, include those on the perfect crystal, and the semilocal search for the defect's structures."]}}